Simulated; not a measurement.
{"formula": "La4MgRu2", "space_group": "P1", "property": "plasma frequency and Fermi velocity", "method": {"name": "r²SCAN", "program": "The DFT code and BoltzTraP2 26.3.1", "known_error": "In our tests on 28 metals, its plasma frequencies missed the measured ones by 13% in the median and were mostly too high, most of all in the magnets Fe and FeSn, at 1.7 and 2.6 times the measured."}, "notes": ["BoltzTraP2 interpolated the bands from 2211 irreducible k-points. The sums over the Fermi surface are at 300 K, without spin–orbit coupling. The plasma frequency is Drude's, unscreened. All electrons are taken to have one mean free path λ, which isn't calculated. Correlations that make electrons heavier are left out."], "caution": "The crystal's structure or ground state is in some doubt; see the notes after the results.", "values": {"plasma_frequency_eV": 1.34, "rms_fermi_velocity_1e5_m_per_s": 1.73, "resistivity_times_mean_free_path_1e-16_ohm_m2": 51.4, "lowest_plasma_frequency_eV": 1.22, "highest_plasma_frequency_eV": 1.48, "resistivity_times_mean_free_path_along_best_axis_1e-16_ohm_m2": 43.6, "resistivity_times_mean_free_path_along_worst_axis_1e-16_ohm_m2": 61.6}, "structure": {"cell": {"a": 6.916, "b": 7.747, "c": 8.298, "alpha": 99.98, "beta": 96.77, "gamma": 104.66}, "sites": [["La", "1a", 0, 0, 0], ["La", "1a", 0.0004, 0.5292, 0.9569], ["La", "1a", 0.1793, 0.4544, 0.4128], ["La", "1a", 0.2158, 0.998, 0.4429], ["La", "1a", 0.5477, 0.7469, 0.1708], ["La", "1a", 0.6327, 0.2872, 0.1891], ["La", "1a", 0.7533, 0.1621, 0.6071], ["La", "1a", 0.7966, 0.6868, 0.573], ["Mg", "1a", 0.3675, 0.3389, 0.8081], ["Mg", "1a", 0.4157, 0.8224, 0.7829], ["Ru", "1a", 0.5094, 0.366, 0.5225], ["Ru", "1a", 0.6911, 0.6397, 0.8808], ["Ru", "1a", 0.8889, 0.0655, 0.3134], ["Ru", "1a", 0.9236, 0.6747, 0.2339]], "relaxed_in": "r²SCAN", "starting_structure": "a calculated one from the Alexandria database"}, "ground_state": {"method": "r²SCAN", "program": "dft", "energy_above_hull_meV_per_atom": 99, "magnetic_order": "none"}, "notes_on_the_results": {"notes": ["The plasma frequency is 1.48 eV at 18° from [011], 1.29 at 8° from [101] and 1.22 at 24° from [11−1], with a root mean square of 1.34. On their own k-mesh, these sums have 0.69 states per eV and atom at the Fermi level.", "The resistivity times λ is 43.6 × 10⁻¹⁶ Ω m² at 17° from [011], 52.3 at 9° from [101] and 61.6 at 24° from [11−1], with a harmonic mean of 51.4.", "The remaining notes are on the crystal's structure and ground state.", "Started from a learned potential's guess instead, DFT relaxes the crystal into another form, with space group P1 and 29.45 Å³ per atom, which is 21 meV per atom lower, and which the energy above the hull doesn't count."]}, "run_times": {"this_property": ["r²SCAN single point with band energies, 8 runs (14 atoms, 120 k-points): from 37 s (bands at 106 k-points) to 3.3 min (bands at 1,106 k-points) on 16 vCPUs, summing to 15 min.", "BoltzTraP2, band interpolation and Boltzmann transport, 4 runs (14 atoms, 8 bands): from 2 s (106 irreducible k-points) to 20 s (2,211 irreducible k-points) on 4 vCPUs (AMD EPYC), summing to 27 s.", "Together these used 3.9 vCPU-hours."]}}